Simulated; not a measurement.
{"formula": "BaFe2(SeO3)4", "space_group": "P2/c", "property": "surface energy and band edges", "of": {"face": "(1 0 -2)", "termination": "half a plane of Fe, with Se at 0.44 Å beneath it as cut"}, "method": {"name": "r²SCAN+U (U = 2.5 eV on Fe) on a slab, with HSE06 for the band edges that are marked so", "program": "dft", "known_error": "Magnets with a gap are untested, and on ten faces of other crystals ionisation energies were on average 0.8 eV too low in r²SCAN and 0.4 eV off in HSE06, and up to 1.7 and 1.1 too low. No slab in those tests had a U."}, "notes": ["The slab was started in the crystal's magnetic order, and no other was tried at the face.", "The band edges are the crystal's own, and leave out the face's states in the gap.", "The moments are sizes, for each element's outermost atoms, however deep those lie. Each is within a sphere whose radius is about 0.4 of its atom's shortest bond, so a change in that bond at the face changes the value by that alone.", "The cut leaves half of one plane on each side, and a face that ends in a whole plane can have very different values.", "The cut breaks 7.4 Fe–O (2.00 to 2.06 Å) bonds per nm², for the two new faces together.", "With a U, the d or f electrons at a face may have several states, and no other was sought.", "The slab is bare and stoichiometric. A learned potential (PET-OMat) chose its cut and starting positions, from which r²SCAN+U relaxed it, with its middle held. A reconstruction may have been missed.", "The remaining notes are on the crystal's structure and ground state.", "In our tests on oxides, the gap in r²SCAN with a U missed measured ones by 0.5 eV on average, and was about as often too wide as too narrow.", "r²SCAN+U can choose the wrong magnetic order, or give one to a crystal that really has none."], "caution": "Some of these results are doubtful; see the notes after them.", "structure": {"cell": {"a": 10.147, "b": 5.262, "c": 13.892, "beta": 130.37}, "sites": [["Ba", "2e", 0, 0.4333, 0.25], ["Fe", "2a", 0, 0, 0], ["Fe", "2b", 0.5, 0.5, 0], ["Se", "4g", 0.2529, 0.4946, 0.095], ["Se", "4g", 0.342, 0.0075, 0.8179], ["O", "4g", 0.0907, 0.3124, 0.9689], ["O", "4g", 0.1382, 0.0784, 0.1852], ["O", "4g", 0.1857, 0.2112, 0.5281], ["O", "4g", 0.2962, 0.2881, 0.852], ["O", "4g", 0.3501, 0.1938, 0.4178], ["O", "4g", 0.4214, 0.4481, 0.099]], "relaxed_in": "r²SCAN+U (U = 2.5 eV on Fe)", "starting_structure": "a measured one from the Crystallography Open Database", "slab": {"atoms": 228, "thickness_A": 20.8, "surface_cell": {"a": 10.52, "b": 15.48, "gamma": 90.0}}}, "values": {"surface_energy_J_per_m2": 0.42, "ionisation_energy_eV": 6.42, "electron_affinity_eV": 3.84, "ionisation_energy_hse06_eV": 7.03, "electron_affinity_hse06_eV": 3.51, "gap_at_face_eV": 2.16, "filled_surface_states_above_valence_top_eV": 0.21, "empty_surface_states_below_conduction_bottom_eV": 0.2, "tensile_surface_stress_averaged_over_directions_N_per_m": -0.4, "outer_atoms_move_out_from_slab_middle_A": {"Fe": -1.73}, "moment_within_spheres_of_topmost_atoms_μB": {"Fe": 3.81}, "their_moment_within_spheres_in_the_crystal_μB": {"Fe": 4.02}}, "ground_state": {"method": "r²SCAN+U", "program": "dft", "energy_above_hull_meV_per_atom": 0, "magnetic_order": "antiferromagnetic"}, "notes_on_the_results": {"notes": ["Relaxing moves Fe atoms by up to 2.2 Å, so the values are of a face that has rearranged, and may no longer end as it was cut.", "The surface stress isn't converged with thickness: a thinner slab gives -0.6 N/m."]}, "run_times": {"this_property": ["The learned potential PET-OMat, first guess at the structure, which DFT may not use (76 atoms): 12 s on 4 vCPUs (Intel Xeon).", "The learned potential PET-OMat, screening and relaxations of candidate slabs, 5 runs: from 10 s (at most 96 atoms) to 14 min (at most 200 atoms, 6 faces) on 16 vCPUs, summing to 26 min.", "r²SCAN+U single point, 13 runs (spin-polarised): from 30 s (76 atoms, 16 k-points) to 9.0 min (76 atoms, 210 k-points) on 16 vCPUs (AMD EPYC), summing to 40 min.", "r²SCAN+U single point (152 atoms, 30 k-points, spin-polarised, cell with vacuum): 13 min on 32 vCPUs (AMD EPYC).", "r²SCAN+U relaxation in a fixed cell, 4 runs (4 k-points, spin-polarised, cell with vacuum): from 1.7 min (76 atoms, 6 steps) to 11 min (152 atoms, 11 steps) on 16 vCPUs (AMD EPYC), summing to 28 min.", "r²SCAN+U relaxation in a fixed cell, 2 runs (228 atoms, 4 k-points, spin-polarised, cell with vacuum): 8.4 min (9 steps) and 12 min (13 steps) on 32 vCPUs (AMD EPYC).", "r²SCAN+U single point with band energies, 5 runs (spin-polarised): from 20 s (76 atoms, 9 k-points, bands at 1 k-point) to 28 min (228 atoms, 4 k-points, bands at 14 k-points, cell with vacuum) on 16 vCPUs (AMD EPYC), summing to 59 min.", "HSE06 single point with band energies (76 atoms, 9 k-points, bands at 3 k-points, spin-polarised): 3.1 min on 32 vCPUs (AMD EPYC).", "HSE06 single point, 2 runs (spin-polarised, cell with vacuum): 7.0 min (76 atoms, 4 k-points) and 14 min (152 atoms, 2 k-points) on 16 vCPUs (AMD EPYC).", "Together these used 66 vCPU-hours.", "These runs were for 4 cuts of its faces together."]}}